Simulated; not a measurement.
{"formula": "Ca2SiO4", "space_group": "I4/mmm", "property": "point defect", "of": {"defect": "F on O's site", "site": ["O", "4e", 0, 0, 0.1553]}, "method": {"name": "r²SCAN supercell at one k-point, searched from several starting structures in PBEsol, corrected for its size, and set against HSE06's band edges", "program": "VASP 6.6.1, with our DFT code for the band edges and the permittivity, and pydefect 0.10.1 for the correction"}, "notes": ["Charges from +1 to −1 were calculated, in a supercell of 63 atoms whose images lie 9.5 Å apart. There, at one mean-value k-point, away from Γ, VASP relaxed twelve defect structures with PBEsol, and then, with r²SCAN, the best at each charge that the defect held. A relaxation stops, often at its first step in the second functional, once it is predicted to gain under 4 meV more in the first or 8 meV in the second, and that gain is counted. One that runs out of steps may have up to 50 meV left. The size correction (after Kumagai and Oba) uses a static permittivity of 11.7 to 16.3 by axis. Of two sites it is on the one that is lowest at a charge of +1, by 0.70 eV in PBEsol. Its other charges were started only there, and on another site its levels may differ.", "The remaining notes are on the crystal's structure and ground state.", "The gap in r²SCAN is typically 20 to 30% too narrow, by our tests."], "caution": "Some of these results are doubtful; see the notes after them.", "structure": {"cell": {"a": 3.567, "c": 11.637}, "sites": [["Ca", "4e", 0, 0, 0.3538], ["Si", "2a", 0, 0, 0], ["O", "4c", 0, 0.5, 0], ["O", "4e", 0, 0, 0.1553]], "relaxed_in": "r²SCAN", "starting_structure": "a calculated one from the Materials Project"}, "values": {"host_band_gap_eV": 6.13, "stable_charges": [1, -1], "further_charges_may_be_stable": true, "transition_levels": [{"charges": "+1/-1", "above_valence_band_eV": 5.49, "below_conduction_band_eV": 0.64}], "formation_energy_with_fermi_level_at_valence_band_top_eV": {"+1": -2.89, "-1": 8.08}, "formation_energy_with_fermi_level_in_mid_gap_eV": 0.17, "growth_for_these_energies": {"favours_the_defect": "most", "chemical_potentials_from_elements_at_0_K_eV": {"F": -5.74, "O": -5.1}, "in_equilibrium_with": ["the phases into which the crystal would decompose, in its place", "elemental Si", "solid Ca₈Si₅O₁₈ from the Materials Project", "solid Ca₄Si₂O₇F₂ from the Materials Project"]}}, "ground_state": {"method": "r²SCAN", "program": "our DFT code", "energy_above_hull_meV_per_atom": 153, "magnetic_order": "none"}, "notes_on_the_results": {"notes": ["Aligned by the mean electrostatic potential, HSE06's valence-band top lies 0.80 eV below r²SCAN's, and its conduction-band bottom 0.41 eV above r²SCAN's, whose gap is 4.92 eV with the supercell's settings. Unless it is said below, a deep level stays put while those edges move, so its depth changes by that edge's shift.", "The level (+1/−1) is where those two charges cross, but the charge 0 may be stable between them, since the search for a trapped electron found only one that has at most a quarter of its orbital on any one atom, and whose depth this method can't give. The charge of −1 may not be stable at all, since the state at a charge of 0 may lie lower.", "At a charge of +1, it has 5 Ca at 2.22 to 2.60 Å, 1 Si at 2.25 Å and 4 O at 2.63 Å, where O had 1 Si at 1.81 Å, 5 Ca at 2.31 to 2.52 Å and 4 O at 2.54 Å. At a charge of −1, it has 4 Ca at 2.13 to 2.28 Å and 3 O at 2.40 to 2.45 Å, where O had 1 Si at 1.81 Å and 5 Ca at 2.31 to 2.52 Å (of which 2 Ca are now 3.98 Å away and 1 Si is now 3.15 Å away), and lies 1.9 Å off the site.", "These energies put the crystal 129 meV per atom above its competing phases of other formulas, so it is taken as level with them, which narrows the chemical potentials' range or fixes them.", "These further numbers aren't settled. A state at a charge of 0 isn't counted, since a carrier might trap itself more deeply. If it is counted, then by r²SCAN's own states, at +1, 0 and −1, (+1/0) lies 0.00 eV inside the conduction band. At a charge of 0 the search for a trapped electron found one that is bound by 0.29 eV, but only 21% of it lies on its leading atom. The distortion that traps the electron costs 1.36 eV, so that its light would peak at 4.47 eV.", "F₂ and O₂ are taken as no richer than at 1000 K and 1 bar, and all else is at 0 K. With the Fermi level less than 2.89 eV above the valence-band top its energy is below zero, so it would form until it had pushed the Fermi level back. No growth is in equilibrium with so unstable a crystal. Its own atoms' chemical potentials are on average 0.13 eV higher than those that are used, and one element's may be many times that, which would shift the formation energies, but not the levels.", "Only the nearest neighbours are listed, so longer bonds may be left out. HSE06 often makes so wide a gap too narrow, by a few tenths of an eV or, in the widest, by over 2 eV, so levels may lie further from one edge or both than is given, and one just inside the true gap may be missed. The edges' error also passes into the formation energies of charged states, and of those with a shallow or localised carrier.", "The remaining notes are on the crystal's structure and ground state.", "The crystal lies 153 meV per atom above another structure of this formula, a measured one (COD 9014595) in space group Pnma."], "on_the_method": {"known_error": "Twenty donors' levels were 0.15 eV from measured ones on average, but the seven deeper than 0.1 eV were 0.4 off and the worst 1.4; formation energies were 0.5 eV off for Schottky and Frenkel pairs, nearly all in halides, and a like calculation of neutral oxygen vacancies was 0.8 eV off."}}, "run_times": {"this_property": ["Our DFT code, r²SCAN single point (7 atoms, 147 k-points): 5 s on 4 vCPUs (AMD EPYC).", "Our DFT code, HSE06 single point with band energies (7 atoms, 64 k-points, bands at 2 k-points): 86 s on 16 vCPUs (AMD EPYC).", "Our DFT code, r²SCAN single point with band energies (7 atoms, 243 k-points, bands at 4 k-points): 5 s on 4 vCPUs (AMD EPYC).", "Our DFT code, r²SCAN DFPT Γ-point phonons, permittivity and Born charges with their ground state (7 atoms, 147 k-points, further k-points of its own for the field's response): 17 s on 4 vCPUs (AMD EPYC).", "pydefect, finite-size charge corrections, 15 runs: 1 to 2 s each on 4 vCPUs, summing to 29 s.", "Its runs, timed or not, include those on the perfect crystal, and any on an element, but not those behind its hull of competing phases."]}}